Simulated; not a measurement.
{"formula": "InAl3N4", "space_group": "Cm", "property": "Seebeck coefficient against doping and temperature", "of": {"carriers": "holes"}, "method": {"name": "Boltzmann equation at a constant relaxation time, on r²SCAN's bands with spin–orbit coupling", "program": "The DFT code and BoltzTraP2 26.3.1"}, "notes": ["BoltzTraP2 interpolated the bands from 295 k-points that symmetry leaves distinct, and misses further points near the edges by about 1 meV.", "Each mass is that of one parabolic band with as many holes and the same conductivity or Seebeck coefficient.", "While one sign of carrier conducts, the coefficient depends on how the relaxation time changes with energy, and not on its length. The second set of values has scattering in proportion to the density of states, which in doped crystals missed measurements by more, nearly always falling short, and sometimes had the wrong sign.", "Doping only moves the Fermi level in the static crystal's bands, which is crude at 10²¹ per cm³. Phonon drag and polarons are left out, and whether the crystal can be so doped or so heated isn't calculated.", "The remaining notes are on the crystal's structure and ground state.", "The gap in r²SCAN is typically 20 to 30% too narrow, by our tests."], "caution": "Some of these results are doubtful; see the notes after them.", "values": {"net_doping_per_cm3": [1e+18, 1e+19, 1e+20, 1e+21], "seebeck_coefficient_microvolt_per_K": {"300 K": [638, 440, 243, 69], "600 K": [710, 512, 314, 130], "900 K": [760, 562, 365, 178]}, "seebeck_coefficient_with_scattering_by_density_of_states_microvolt_per_K": {"300 K": [605, 407, 216, 46], "600 K": [677, 479, 282, 94], "900 K": [720, 522, 324, 134]}, "seebeck_coefficient_by_axis_microvolt_per_K": {"best conducting": {"300 K": [636, 438, 241, 67], "600 K": [706, 508, 310, 125], "900 K": [751, 553, 356, 166]}, "second": {"300 K": [648, 450, 252, 72], "600 K": [714, 516, 318, 130], "900 K": [767, 569, 371, 185]}, "third": {"300 K": [650, 453, 264, 130], "600 K": [832, 636, 442, 272], "900 K": [922, 724, 526, 328]}}, "conductivity_over_relaxation_time_1e18_per_ohm_m_s": {"300 K": [0.019, 0.19, 1.8, 15], "600 K": [0.016, 0.16, 1.6, 14], "900 K": [0.014, 0.14, 1.4, 12]}, "conductivity_over_relaxation_time_by_axis_1e18_per_ohm_m_s": {"best conducting": {"300 K": [0.046, 0.46, 4.5, 36], "600 K": [0.038, 0.38, 3.7, 32], "900 K": [0.032, 0.32, 3.1, 28]}, "second": {"300 K": [0.0098, 0.098, 0.97, 8.6], "600 K": [0.0086, 0.086, 0.85, 7.6], "900 K": [0.0076, 0.076, 0.76, 7.0]}, "third": {"300 K": [0.00063, 0.0063, 0.061, 0.68], "600 K": [0.00087, 0.0087, 0.089, 1.2], "900 K": [0.0015, 0.015, 0.15, 1.9]}}, "fermi_level_below_the_valence_band_top_eV": {"300 K": [-0.13, -0.07, -0.01, 0.1], "600 K": [-0.32, -0.2, -0.07, 0.08], "900 K": [-0.52, -0.34, -0.16, 0.05]}, "conductivity_mass_in_electron_masses": {"300 K": [1.5, 1.5, 1.5, 1.9], "600 K": [1.8, 1.8, 1.8, 2.1], "900 K": [2.1, 2.1, 2.1, 2.3]}, "seebeck_mass_in_electron_masses": {"300 K": [3.1, 3.1, 3.0, 2.4], "600 K": [2.7, 2.7, 2.7, 2.5], "900 K": [2.6, 2.6, 2.6, 2.6]}, "highest_power_factor_over_relaxation_time_1e10_W_per_m_K2_s": {"300 K": 12, "600 K": 24, "900 K": 39}, "doping_at_that_power_factor_per_cm3": {"300 K": 2e+20, "600 K": 6e+20, "900 K": 1e+21}, "seebeck_coefficient_at_that_power_factor_microvolt_per_K": {"300 K": 170, "600 K": 169, "900 K": 178}, "gap_of_these_bands_eV": 2.75}, "structure": {"cell": {"a": 11.774, "b": 3.202, "c": 5.575, "beta": 117.84}, "sites": [["In", "2a", 0, 0, 0], ["Al", "2a", 0.2443, 0, 0.5813], ["Al", "2a", 0.4968, 0, 0.5036], ["Al", "2a", 0.7546, 0, 0.0932], ["N", "2a", 0.2037, 0, 0.2049], ["N", "2a", 0.4232, 0, 0.734], ["N", "2a", 0.6861, 0, 0.6944], ["N", "2a", 0.9375, 0, 0.2983]], "relaxed_in": "r²SCAN", "starting_structure": "an ordered model of a disordered alloy, made by putting other elements into a structure from the Materials Project or the Crystallography Open Database and relaxing it with the learned potential PET-OMat"}, "ground_state": {"method": "r²SCAN", "program": "dft", "energy_above_hull_meV_per_atom": 85, "magnetic_order": "none"}, "notes_on_the_results": {"notes": ["The bands have a gap of 2.75 eV, against a gap of 2.75 eV without spin–orbit coupling.", "Within 0.3 eV of their top, the valence bands have maxima at Γ (one valley) and at Γ (one valley, 0.22 eV lower).", "The values without an axis are for grains of all orientations side by side. In so low a symmetry the axes are the conductivity's principal ones, which are found anew at each doping and temperature. It can conduct under 5% as well along the third as it does at best, so the coefficient there is of little use.", "The highest power factor is sought among the dopings of 10¹⁷ to 10²¹ per cm³ that give the coefficient the carriers' own sign, and leave the Fermi level within 0.5 eV of the gap. At 900 K it is still rising at one of those limits."], "on_the_method": {"known_error": "In our only tests with gaps over 1 eV in r²SCAN, on three oxides and TiCoSb, whose gaps reach 2.2 eV, it fell short of all 14 measured coefficients, typically by a third."}}, "run_times": {"this_property": ["r²SCAN+SOC single point with band energies, 3 runs (8 atoms, 96 k-points): from 6 s (bands at 47 k-points) to 27 s (bands at 155 k-points) on 16 vCPUs, summing to 42 s.", "BoltzTraP2, band interpolation and Boltzmann transport (8 atoms, 12 bands, 295 irreducible k-points): 16 s on 4 vCPUs (AMD EPYC).", "BoltzTraP2, band interpolation and search for valleys (8 atoms, 12 bands, 295 irreducible k-points): 10 s on 4 vCPUs (AMD EPYC).", "Together these used 13 vCPU-minutes."]}}